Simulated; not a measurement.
{"formula": "RbV3F9", "space_group": "P6/mmm", "property": "optical response and colour of a metal", "method": {"name": "r²SCAN+U (U = 1 eV on V)", "program": "dft", "known_error": "In our tests on 21 metals, its reflectance near 633 nm missed the measured one by 4 percentage points in the median, but by 19 to 28 in copper, TiN and AuAl₂, and in an earlier test by 38 in VN."}, "notes": ["The spectrum is that of independent particles, without local fields or spin–orbit coupling. The free electrons' damping isn't calculated, but taken as 0.1 eV. The transitions between bands are smeared by 0.1 eV, and their lifetimes, which would smooth peaks and dips, are left out.", "A reflectance is a flat surface's at normal incidence, and the colour is that of its mirror reflection in daylight. They and ε are means over polarisations. The film is free-standing and has that mean ε, and the sunlight is AM1.5G. The sphere is far smaller than the wavelength, and a value for a range is a mean over photon energy.", "These are the figures of the magnetic order that is given, and can change much with that order. The plasma energy and colour can be far off if the moments are false.", "The lowest plasmon is taken as the first energy at which ε₁ rises through zero with an ε₂ under 2, or under 5 if that zero is sharp. The strongest peak of energy loss can lie far higher.", "The remaining notes are on the crystal's structure and ground state.", "r²SCAN+U can choose the wrong magnetic order, or give one to a crystal that really has none."], "caution": "The crystal's structure or ground state is in some doubt; see the notes after the results.", "structure": {"cell": {"a": 7.504, "c": 3.909}, "sites": [["Rb", "1a", 0, 0, 0], ["V", "3g", 0.5, 0, 0.5], ["F", "3f", 0.5, 0, 0], ["F", "6m", 0.2013, 0.4026, 0.5]], "relaxed_in": "r²SCAN+U (U = 1 eV on V)", "starting_structure": "a calculated one from the Alexandria database"}, "values": {"unscreened_plasma_energy_of_free_electrons_eV": 1.16, "least_unscreened_plasma_energy_over_polarisations_eV": 0.65, "polarisation_of_plasmon_and_onset": "along c", "lowest_plasmon_eV": 1.16, "interband_onset_eV": 5.45, "width_of_clear_window_above_plasmon_eV": 4.29, "reflectance_percent": {"450 nm": 4, "550 nm": 3, "633 nm": 2, "650 nm": 2}, "permittivity_at_633_nm": {"ε1": 1.9, "ε2": 0.02}, "interband_ε2": {"0.5 eV": 0.27, "0.75 eV": 0.01, "1 eV": 0.63, "1.25 eV": 0.79, "1.5 eV": 0.17, "2 eV": 0.0, "3 eV": 0.01, "5 eV": 0.13}, "colour_CIELAB": {"L*": 20, "a*": -1, "b*": -5, "C*": 5}, "sunlight_absorbed_by_an_opaque_piece_percent": 91, "daylight_through_a_10_nm_film_percent": 100, "width_of_hyperbolic_range_eV": 0.46, "absorption_of_a_small_sphere_in_water_um2_per_um3": {"400 to 700 nm": 0.11, "700 to 1350 nm": 2.6}, "mean_interband_ε2_from_800_to_2500_nm": 0.37}, "ground_state": {"method": "r²SCAN+U", "program": "dft", "energy_above_hull_meV_per_atom": 0, "magnetic_order": "ferromagnetic"}, "notes_on_the_results": {"notes": ["The free electrons' plasma energy is 1.16 eV (0.6 across c and 1.8 along c). The plasmon is given for light polarised along c, where the crystal conducts best. With the transitions between bands, the lowest plasmon lies at 1.16 eV, where that polarisation's ε₁ rises through zero and ε₂, with the free electrons' part, is 0.23. By axis, the lowest plasmons are: 0.60 eV across c and 1.16 eV along c.", "Up to 8 eV, the mean ε₂ of the transitions between bands has local peaks of 0.83 at 1.2 eV, 0.54 at 4.2 eV and 0.76 at 5.6 eV. For light polarised along c, the ε₂ of the transitions between bands first reaches 1 at 5.45 eV. It stays under 1 from the plasmon up to 5.45 eV, which is a clear window of 4.29 eV.", "Between 0.5 and 5 eV, a small sphere of it in water absorbs with its most prominent peak at 0.74 eV, where its cross-section for each volume is 33 μm² per μm³ and ε is −3.4 + 0.77i for the polarisation that absorbs most. The sphere's plasmon needs ε₁ near −3.5 and a small ε₂.", "From 0.63 eV to 1.09 eV the crystal is hyperbolic: ε₁ is negative for one polarisation and positive for another, and in both larger in size than ε₂. The loss matters least at 0.68 eV, where ε is 0.77 + 0.16i across c and −4.4 + 0.99i along c. Its lower end is set by the positive ε₁, and just beyond it ε is 0.24 + 0.25i across c. Its upper end is set by the negative ε₁, and just beyond it ε is −0.26 + 0.27i along c.", "The remaining notes are on the crystal's structure and ground state.", "The crystal comes out as a metal with its U, which suits insulators: a U favours moments, and an order of charges or orbitals that would open a gap can be missed."]}, "run_times": {"this_property": ["r²SCAN+U single point with independent-particle optics (13 atoms, 784 k-points, 135 bands, k·p interpolation between the k-points, spin-polarised): 88 s on 16 vCPUs (Intel Xeon)."]}}